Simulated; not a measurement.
{"formula": "Cs2SnI2Br4", "space_group": "I4/mmm", "property": "effective masses", "method": {"name": "r²SCAN+rVV10 without spin–orbit coupling or phonons, as the bare bands' conductivity masses, averaged over each edge's carriers at 300 K", "program": "The DFT code and BoltzTraP2 26.3.1", "known_error": "In our tests against HSE06 with spin–orbit coupling, r²SCAN's mean masses were 8% off for the electrons of 12 semiconductors and 13% off for the holes of nine, which were mostly too light."}, "notes": ["A carrier's mass is the harmonic mean over directions.", "The distance to the next band is the least at one k-point, among the states within 0.1 eV of the edge.", "Spin–orbit coupling on its heavy atoms can change the masses markedly.", "Spin–orbit coupling splits a degenerate valence top, and can make the holes' density-of-states mass lighter.", "The remaining notes are on the crystal's structure and ground state.", "With spin–orbit coupling a gap in r²SCAN+rVV10 is usually too narrow, so it needn't be nearer the real one than the gap without."], "caution": "The crystal's structure or ground state is in some doubt; see the notes after the results.", "structure": {"cell": {"a": 7.928, "c": 10.844}, "sites": [["Cs", "4d", 0, 0.5, 0.25], ["Sn", "2a", 0, 0, 0], ["I", "4e", 0, 0, 0.2616], ["Br", "8h", 0.2355, 0.2355, 0]], "relaxed_in": "r²SCAN+rVV10", "starting_structure": "a calculated one, made by putting other elements into a structure from the Materials Project or the Crystallography Open Database and relaxing it with the learned potential PET-OMat"}, "values": {"electron_mass_mₑ": 0.33, "electron_masses_by_direction_mₑ": {"in the ab plane": 0.38, "along c": 0.26}, "electron_density_of_states_mass_mₑ": 0.32, "effective_density_of_conduction_states_at_300_K_per_cm3": 4.6e+18, "conduction_bottom_at": "Γ", "distance_to_the_next_conduction_band_eV": 3.94, "hole_mass_mₑ": 1.2, "hole_masses_by_direction_mₑ": {"in the ab plane": 1.8, "along c": 0.75}, "hole_density_of_states_mass_mₑ": 3.2, "effective_density_of_valence_states_at_300_K_per_cm3": 1.4e+20, "valence_top_at": "Γ", "distance_to_the_next_valence_band_eV": 0.0}, "ground_state": {"method": "r²SCAN+rVV10", "program": "dft", "energy_above_hull_meV_per_atom": 8, "magnetic_order": "none"}, "notes_on_the_results": {"notes": ["Two bands meet at the valence top, to within 5 meV.", "The remaining notes are on the crystal's structure and ground state.", "The crystal's relaxation began in space group Immm with 9 atoms in the primitive cell, and ended within 0.03 Å of the higher symmetry of space group I4/mmm.", "At its size, the gap in r²SCAN+rVV10 is typically 20 to 40% too narrow, by our tests, and can be under half the real one."]}, "run_times": {"this_property": ["r²SCAN+rVV10 single point with band energies (9 atoms, 4×4×4 k-mesh, bands at 33 k-points): 18 s on 4 vCPUs (Intel Xeon).", "r²SCAN+rVV10 single point with band energies, 5 runs (9 atoms, 4×4×4 k-mesh): from 7 s to 26 s (both of those: bands at 320 k-points) on 16 vCPUs, summing to 63 s.", "BoltzTraP2, band interpolation and Boltzmann transport (9 atoms, 5 bands, 504 irreducible k-points): 17 s on 4 vCPUs (AMD EPYC).", "Together these used 19 vCPU-minutes."]}}